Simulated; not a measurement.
{"formula": "LaCuZnAl2", "space_group": "Imm2", "property": "optical response and colour of a metal", "method": {"name": "r²SCAN", "program": "dft", "known_error": "In our tests on 21 metals, its reflectance near 633 nm missed the measured one by 4 percentage points in the median, but by 19 to 28 in copper, TiN and AuAl₂, and in an earlier test by 38 in VN."}, "notes": ["The spectrum is that of independent particles, without local fields or spin–orbit coupling. The free electrons' damping isn't calculated, but taken as 0.1 eV. The transitions between bands are smeared by 0.1 eV, and their lifetimes, which would smooth peaks and dips, are left out.", "A reflectance is a flat surface's at normal incidence, and the colour is that of its mirror reflection in daylight. They and ε are means over polarisations. The film is free-standing and has that mean ε, and the sunlight is AM1.5G. The sphere is far smaller than the wavelength, and a value for a range is a mean over photon energy.", "r²SCAN puts the filled d bands of Cu too high, so any transitions from them begin too low, in a true metal by some tenths of an eV. r²SCAN misplaces the f levels of La, so the transitions from or to them are unreliable.", "The lowest plasmon is taken as the first energy at which ε₁ rises through zero with an ε₂ under 2, or under 5 if that zero is sharp. The strongest peak of energy loss can lie far higher. Over 8 eV ε₁ often grazes zero, so the plasmon can be many eV wide, and another zero could have counted. Its energy hasn't been tested against measurement."], "values": {"unscreened_plasma_energy_of_free_electrons_eV": 4.89, "least_unscreened_plasma_energy_over_polarisations_eV": 4.74, "polarisation_of_plasmon_and_onset": "none, as they are those of the mean ε", "lowest_plasmon_eV": 12.99, "interband_onset_eV": null, "reflectance_percent": {"450 nm": 55, "550 nm": 56, "633 nm": 56, "650 nm": 55}, "permittivity_at_633_nm": {"ε1": -1.2, "ε2": 22}, "interband_ε2": {"0.5 eV": 50, "0.75 eV": 38, "1 eV": 27, "1.25 eV": 22, "1.5 eV": 21, "2 eV": 21, "3 eV": 13, "5 eV": 8.6}, "plasmonic_quality_−ε1/ε2_at_633_nm": 0.05, "colour_CIELAB": {"L*": 79, "a*": 1, "b*": 1, "C*": 1}, "sunlight_absorbed_by_an_opaque_piece_percent": 40, "daylight_through_a_10_nm_film_percent": 23, "width_of_hyperbolic_range_eV": 0.0, "absorption_of_a_small_sphere_in_water_um2_per_um3": {"400 to 700 nm": 16, "700 to 1350 nm": 6.2}, "mean_interband_ε2_from_800_to_2500_nm": 30}, "structure": {"cell": {"a": 4.283, "b": 4.319, "c": 10.522}, "sites": [["La", "2a", 0, 0, 0], ["Cu", "2a", 0, 0, 0.3745], ["Zn", "2b", 0, 0.5, 0.2518], ["Al", "2a", 0, 0, 0.6069], ["Al", "2b", 0, 0.5, 0.7562]], "relaxed_in": "r²SCAN", "starting_structure": "a calculated one from the Alexandria database"}, "ground_state": {"method": "r²SCAN", "program": "dft", "energy_above_hull_meV_per_atom": 56, "magnetic_order": "none"}, "notes_on_the_results": {"notes": ["The free electrons' plasma energy is 4.89 eV (5.0 along a, 5.0 along b and 4.7 along c). The mean ε₁ first rises through zero at 1.69 eV, but with an ε₂ of 20 that is too damped to count as a plasmon. The lowest zero that is sharp, or has little loss, is the plasmon at 12.99 eV.", "The mean ε₂ of the transitions between bands is already over 1 at 0.3 eV, the lowest energy that is looked at, so no onset is given. A clear window, in which it stays under 1 just above the plasmon, is looked for only where the plasmon lies under 5 eV.", "At 633 nm, by axis, ε is 1.2 + 26i along a, −4.0 + 25i along b and −0.62 + 15i along c. Depending on the polarisation, it reflects 57% along a, 60% along b and 50% along c, a contrast of 10 points.", "The absorption of a small sphere of it in water has no strong, clear peak between 0.5 and 5 eV, but rises to 61 μm² per μm³ by 5 eV. The sphere's plasmon needs ε₁ near −3.5 and a small ε₂.", "From 2.04 eV to 2.65 eV, ε₁ is negative for one polarisation and positive for another, and that is the widest of several such stretches. But to count as hyperbolic it has to be larger in size than ε₂ in both, and no such range is 0.05 eV wide. Within that stretch it comes nearest at 2.32 eV, where ε is −4.9 + 18i along a, −6.1 + 17i along b and 1.2 + 15i along c."]}, "run_times": {"this_property": ["r²SCAN single point with independent-particle optics (5 atoms, 576 k-points, 66 bands, k·p interpolation between the k-points): 52 s on 4 vCPUs (AMD EPYC)."]}}